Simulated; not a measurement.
{"formula": "C3H14FGe2InN2O7", "space_group": "P-1", "property": "electric field gradients and quadrupole couplings", "method": {"name": "r²SCAN+rVV10", "program": "dft", "known_error": "In our tests on 74 crystals, 83 quadrupole couplings of various elements lay typically 10% from the measured ones, and within 25% four times in five, though small ones can be far off."}, "notes": ["The gradients are for atoms at rest. Vzz is the tensor's principal value of largest size. A coupling is the size of eQVzz/h, for the isotope's tabulated quadrupole moment Q (Stone, IAEA, INDC(NDS)-0833, 2021). A site's number counts its element's sites in the structure's order.", "Spin–orbit coupling is left out, which can move the gradients at and beside In. In our tests it moved some heavy elements' by next to nothing, and Bi's in Bi₂Se₃ by over half.", "Our tests had no ²H, and no ¹⁴N in a molecule. Where water or a CH₃, NH₃ or NH₄ group turns, a measured coupling is an average, and can be far smaller.", "The remaining notes are on the crystal's structure and ground state.", "The gap in r²SCAN+rVV10 is typically 20 to 30% too narrow, by our tests."], "caution": "Some of these results are doubtful; see the notes after them.", "structure": {"cell": {"a": 7.021, "b": 7.664, "c": 10.453, "alpha": 100.74, "beta": 93.16, "gamma": 91.42}, "sites": [["N", "2i", 0.1051, 0.0231, 0.2635], ["N", "2i", 0.1387, 0.6486, 0.1697], ["H", "2i", 0.0072, 0.4416, 0.6109], ["H", "2i", -0.0152, 0.0935, 0.2553], ["H", "2i", 0.0014, 0.5988, 0.1602], ["H", "2i", 0.0754, 0.1453, 0.6577], ["H", "2i", 0.1193, 0.9497, 0.4494], ["H", "2i", 0.1863, 0.6517, 0.4983], ["H", "2i", 0.2235, 0.4717, 0.37], ["H", "2i", 0.2107, 0.1126, 0.3053], ["H", "2i", 0.2255, 0.5456, 0.1397], ["H", "2i", 0.341, 0.7596, 0.3165], ["H", "2i", 0.3885, 0.3357, 0.5396], ["H", "2i", 0.3658, 1.0562, 0.6053], ["H", "2i", 0.4787, 0.1775, 0.446], ["H", "2i", 0.433, 0.9931, 0.7335], ["In", "2i", 0.1619, 0.8733, 0.0602], ["Ge", "2i", 0.3514, 0.5735, 0.828], ["Ge", "2i", 0.3564, 0.2201, 0.9486], ["C", "2i", 0.0762, 0.8918, 0.3485], ["C", "2i", 0.1456, 0.5933, 0.3967], ["C", "2i", 0.1881, 0.7244, 0.309], ["O", "2i", 0.1496, 0.1098, 0.9782], ["O", "2i", 0.1749, 0.7155, 0.8718], ["O", "2i", 0.2822, 0.3536, 0.8338], ["O", "2i", 0.3673, 0.2127, 0.4977], ["O", "2i", 0.3653, 0.9521, 0.6477], ["O", "2i", 0.4204, 0.3769, 0.0945], ["O", "2i", 0.4607, 0.9081, 0.1125], ["F", "2i", 0.3967, 0.5548, 0.6635]], "relaxed_in": "r²SCAN+rVV10", "starting_structure": "a measured one from the Crystallography Open Database"}, "values": {"sites": {"N1": {"Vzz_1e21_V_per_m2": -6.13, "asymmetry": 0.4, "isotope": "14N", "quadrupole_coupling_size_MHz": 3.03, "highest_NQR_line_MHz": 2.57}, "N2": {"Vzz_1e21_V_per_m2": -5.57, "asymmetry": 0.43, "isotope": "14N", "quadrupole_coupling_size_MHz": 2.75, "highest_NQR_line_MHz": 2.37}, "H1": {"Vzz_1e21_V_per_m2": 2.78, "asymmetry": 0.04, "isotope": "2H", "quadrupole_coupling_size_MHz": 0.192, "highest_NQR_line_MHz": 0.146}, "H2": {"Vzz_1e21_V_per_m2": 3.3, "asymmetry": 0.09, "isotope": "2H", "quadrupole_coupling_size_MHz": 0.228, "highest_NQR_line_MHz": 0.176}, "H3": {"Vzz_1e21_V_per_m2": 3.28, "asymmetry": 0.1, "isotope": "2H", "quadrupole_coupling_size_MHz": 0.226, "highest_NQR_line_MHz": 0.175}, "H4": {"Vzz_1e21_V_per_m2": 2.67, "asymmetry": 0.06, "isotope": "2H", "quadrupole_coupling_size_MHz": 0.184, "highest_NQR_line_MHz": 0.141}, "H5": {"Vzz_1e21_V_per_m2": 2.73, "asymmetry": 0.04, "isotope": "2H", "quadrupole_coupling_size_MHz": 0.189, "highest_NQR_line_MHz": 0.143}, "H6": {"Vzz_1e21_V_per_m2": 2.73, "asymmetry": 0.03, "isotope": "2H", "quadrupole_coupling_size_MHz": 0.189, "highest_NQR_line_MHz": 0.143}, "H7": {"Vzz_1e21_V_per_m2": 2.78, "asymmetry": 0.03, "isotope": "2H", "quadrupole_coupling_size_MHz": 0.192, "highest_NQR_line_MHz": 0.146}, "H8": {"Vzz_1e21_V_per_m2": 3.39, "asymmetry": 0.11, "isotope": "2H", "quadrupole_coupling_size_MHz": 0.235, "highest_NQR_line_MHz": 0.182}, "H9": {"Vzz_1e21_V_per_m2": 3.12, "asymmetry": 0.11, "isotope": "2H", "quadrupole_coupling_size_MHz": 0.215, "highest_NQR_line_MHz": 0.167}, "H10": {"Vzz_1e21_V_per_m2": 2.62, "asymmetry": 0.04, "isotope": "2H", "quadrupole_coupling_size_MHz": 0.181, "highest_NQR_line_MHz": 0.138}, "H11": {"Vzz_1e21_V_per_m2": 4.12, "asymmetry": 0.09, "isotope": "2H", "quadrupole_coupling_size_MHz": 0.284, "highest_NQR_line_MHz": 0.22}, "H12": {"Vzz_1e21_V_per_m2": 3.33, "asymmetry": 0.11, "isotope": "2H", "quadrupole_coupling_size_MHz": 0.23, "highest_NQR_line_MHz": 0.179}, "H13": {"Vzz_1e21_V_per_m2": 3.04, "asymmetry": 0.11, "isotope": "2H", "quadrupole_coupling_size_MHz": 0.21, "highest_NQR_line_MHz": 0.164}, "H14": {"Vzz_1e21_V_per_m2": 3.28, "asymmetry": 0.1, "isotope": "2H", "quadrupole_coupling_size_MHz": 0.227, "highest_NQR_line_MHz": 0.175}, "In": {"Vzz_1e21_V_per_m2": 5.3, "asymmetry": 0.69, "Vzz_axis": "towards a neighbouring O", "isotope": "115In", "quadrupole_coupling_size_MHz": 98.9, "highest_NQR_line_MHz": 15.8}, "Ge1": {"Vzz_1e21_V_per_m2": -10.3, "asymmetry": 0.82, "isotope": "73Ge", "quadrupole_coupling_size_MHz": 48.6, "highest_NQR_line_MHz": 7.64}, "Ge2": {"Vzz_1e21_V_per_m2": -8.9, "asymmetry": 0.69, "isotope": "73Ge", "quadrupole_coupling_size_MHz": 42.2, "highest_NQR_line_MHz": 6.75}, "C1": {"Vzz_1e21_V_per_m2": 3.0, "asymmetry": 0.37}, "C2": {"Vzz_1e21_V_per_m2": 0.75, "asymmetry": 0.39}, "C3": {"Vzz_1e21_V_per_m2": 2.88, "asymmetry": 0.16}, "O1": {"Vzz_1e21_V_per_m2": 9.81, "asymmetry": 0.86, "isotope": "17O", "quadrupole_coupling_size_MHz": 6.07, "highest_NQR_line_MHz": 1.64}, "O2": {"Vzz_1e21_V_per_m2": 10.7, "asymmetry": 0.56, "isotope": "17O", "quadrupole_coupling_size_MHz": 6.61, "highest_NQR_line_MHz": 1.88}, "O3": {"Vzz_1e21_V_per_m2": 11.3, "asymmetry": 0.55, "isotope": "17O", "quadrupole_coupling_size_MHz": 7.0, "highest_NQR_line_MHz": 2.0}, "O4": {"Vzz_1e21_V_per_m2": -12.9, "asymmetry": 0.92, "isotope": "17O", "quadrupole_coupling_size_MHz": 7.98, "highest_NQR_line_MHz": 2.14}, "O5": {"Vzz_1e21_V_per_m2": -12.2, "asymmetry": 0.91, "isotope": "17O", "quadrupole_coupling_size_MHz": 7.53, "highest_NQR_line_MHz": 2.02}, "O6": {"Vzz_1e21_V_per_m2": 10.8, "asymmetry": 0.67, "isotope": "17O", "quadrupole_coupling_size_MHz": 6.68, "highest_NQR_line_MHz": 1.87}, "O7": {"Vzz_1e21_V_per_m2": 10.5, "asymmetry": 0.61, "isotope": "17O", "quadrupole_coupling_size_MHz": 6.52, "highest_NQR_line_MHz": 1.84}, "F": {"Vzz_1e21_V_per_m2": 14.6, "asymmetry": 0.03}}}, "ground_state": {"method": "r²SCAN+rVV10", "program": "dft", "energy_above_hull_meV_per_atom": 70, "magnetic_order": "none"}, "notes_on_the_results": {"notes": ["By Löwdin's projections, In's p orbital along the axis of Vzz holds 0.36 electrons, and the two across it 0.39 each on average. These counts move charge from anions to cations, so they compare only between sites with like neighbours, and to about 0.03 electron. In our tests an imbalance of under 0.2 electron followed the gradient poorly.", "Where the asymmetry is near 1, Vzz's sign and axis say little.", "The remaining notes are on the crystal's structure and ground state.", "The crystal's relaxation moved far from the starting structure.", "Its volume ends 6% smaller and its cell's c ends 7% shorter than in the measured structure from which it began. The calculation leaves out thermal and zero-point expansion."]}, "run_times": {"this_property": ["r²SCAN+rVV10 single point with electric field gradients (60 atoms, 72 k-points): 34 s on 16 vCPUs (AMD EPYC).", "r²SCAN+rVV10 single point (60 atoms, 72 k-points): 26 s on 16 vCPUs (AMD EPYC).", "Together these used 16 vCPU-minutes."]}}